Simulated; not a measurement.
{"formula": "Sc3CrC4", "space_group": "Immm", "property": "magnetocrystalline anisotropy and orbital moments", "method": {"name": "r²SCAN with spin–orbit coupling, in the projected form, by second variation, summed by tetrahedra", "program": "dft", "known_error": "On 20 ferromagnetic metals in our tests, given their measured structures and orders, it had the measured easy direction for 16 and the anisotropy constant within a factor of two for 10, but another order can reverse its sign. r²SCAN has no unique form for spins that can tilt. On 60 random magnets with small cells, in the DFT code but with smearing, older PAW data and coarser k-meshes, the spin–orbit part in its multicollinear form, which we trust less, differed from the projected form's by a median of 21%, and had the other sign for 6. In the projected form, second variation came within 10% of self-consistent runs for 56 of the 58 of those that had both."}, "notes": ["In the calculated order, spins are opposed in all of the Cr–Cr pairs at 3.41 Å and in none at 4.45 Å. The real crystal's pattern can be another.", "The anisotropy is for 0 K, and includes the dipolar energy. We haven't tested the orbital moments against measurements.", "The remaining notes are on the crystal's structure and ground state.", "r²SCAN can give a metal moments that are too large, or that the real one lacks, and can choose the wrong order."], "values": {"anisotropy_constant_MJ_per_m3": 0.06, "anisotropy_energy_meV_per_magnetic_atom": 0.035, "easy_axis": "[1 0 0.01]", "hard_axis": "[−0.07 0 1]", "direction_is_clear_of_the_k_point_error": true, "orbital_moments_μB": {"spins along [1 0 0.01]": {"Cr": -0.014}, "spins along b": {"Cr": -0.013}}}, "structure": {"cell": {"a": 3.408, "b": 4.453, "c": 12.168}, "sites": [["Sc", "2a", 0, 0, 0], ["Sc", "4j", 0.5, 0, 0.3089], ["Cr", "2c", 0.5, 0.5, 0], ["C", "8l", 0, 0.3366, 0.3741]], "relaxed_in": "r²SCAN", "starting_structure": "a calculated one, made by putting other elements into a structure from the Materials Project or the Crystallography Open Database and relaxing it with the learned potential PET-OMat"}, "ground_state": {"method": "r²SCAN", "program": "dft", "energy_above_hull_meV_per_atom": 0, "magnetic_order": "antiferromagnetic"}, "notes_on_the_results": {"notes": ["Spin–orbit coupling is added to the collinear state by second variation. In r²SCAN the spin moments within atomic spheres are Cr ±2.26, C ±0.06 μB.", "The easiest direction is [1 0 0.01]. Spins along b cost 0.0346 meV per magnetic atom more, and along [−0.07 0 1], the hardest, 0.0410. The barrier between the first two is K = 0.060 MJ/m³, to within about 0.001 from the k-points and how they are summed. The order has less symmetry than the crystal, and this is for the domain whose spins are reversed by the shortest step along [1 1 −1] and kept by that along [111].", "In meV per magnetic atom, the energy along b less that along [1 0 0.01] is made of +0.061 from spin–orbit coupling in second variation with smearing, −0.001 from removing the smearing and −0.025 from the dipolar fields between the atoms (without a sample's shape). Half the change in each element's spin–orbit energy is Sc −0.006, Cr +0.070, C −0.003. That splits what two elements cause together equally between them, and would add up to the first part if second order were exact.", "Orbital moments are means over a site's atoms, projected on orthogonalised (Löwdin) atomic orbitals, in second variation, and positive where parallel to the atom's spin.", "The dipolar part is summed over the spin density of the run without spin–orbit coupling. It leaves out each atom's field on itself, taking an atom to be all the points that lie nearest to it. With touching spheres as the atoms, it would be −0.008 meV per magnetic atom, in place of −0.025.", "In its projected form, r²SCAN sees the spin density only along the direction that is being tested, so a tilt of the spins away from that direction has no exchange field.", "The finest k-mesh has 1,800 points. The directions' energies are summed on it by tetrahedra, which have no smearing but converge more slowly with the k-mesh. The density, the spin and orbital moments and the elements' shares have a Gaussian smearing of 0.1 eV. The PAW data and the cutoff, of 528 eV, are the defaults of the DFT code."]}, "run_times": {"this_property": ["r²SCAN single point (16 atoms, 225 k-points, spin-polarised): 93 s on 4 vCPUs (Intel Xeon).", "NumPy and SciPy, dipolar sum over the spin density: 14 s on 4 vCPUs (Intel Xeon).", "r²SCAN single point with force-theorem magnetic anisotropy, continued from the converged state (16 atoms, 225 k-points, 1,800-point k-mesh for the non-self-consistent bands, spin-polarised): 16 min on 4 vCPUs (Intel Xeon).", "Together these used 70 vCPU-minutes."]}}